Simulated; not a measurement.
{"formula": "Ca3SiO5", "space_group": "Cm", "property": "relaxed structure and formation energy", "method": {"name": "r²SCAN", "program": "dft", "known_error": "On oxides and halides in our tests, it missed measured formation enthalpies by 0.07 eV per atom and volumes by 1% on average. Its competing phases and elements may have used any of our builds. Put on one zero, their energies agreed within 0.13 meV per atom in nine of ten, but about one magnetic run in fifty ended in another state."}, "notes": ["A learned potential took the relaxation's first steps, and DFT finished it. No distortion of lower symmetry was looked for, except any that an order of spins or orbitals brings, so the crystal may be unstable against one.", "The hull is built from a list of measured and predicted phases of these elements, in the same method. Most of those were relaxed by a learned potential and then loosely by DFT, which in a few left the potential's cell as it was.", "A label such as Ca1 counts that element's sites, in the structure's order.", "The formation energy is relative to fcc Ca, diamond Si and O₂ molecules.", "The gap in r²SCAN is typically 20 to 30% too narrow, by our tests."], "values": {"formation_energy_eV_per_atom": -3.247, "energy_above_hull_meV_per_atom": 56, "cohesive_energy_eV_per_atom": 6.04, "band_gap_eV": 4.49, "gap_is_direct": true, "least_direct_gap_eV": 4.49, "density_g_per_cm3": 3.19, "volume_Å3_per_atom": 13.22, "magnetic_order": "none", "dimensions_of_bonding": 3, "is_polar": true, "nearest_neighbours_Å": {"Si–O": 1.62, "Ca–O": 2.23}, "neighbours": {"Ca1": "6 O at 2.23 to 2.43 Å [CaO₆ octahedron, angles 74 to 105°]", "Ca2": "6 O at 2.31 to 2.80 Å [2 more O at 3.19 Å]", "Ca3": "7 O (5 at 2.28 to 2.57 and 2 at 2.98 Å)", "Ca4": "8 O (6 at 2.37 to 2.57 and 2 at 2.93 to 3.05 Å) [1 more O at 3.58 Å]", "Ca5": "7 O at 2.33 to 2.58 Å", "Ca6": "6 O at 2.26 to 2.56 Å [1 more O at 3.19 Å]", "Si1, Si2 and Si3": "4 O at 1.62 to 1.65 Å [SiO₄ tetrahedron, angles 106 to 117°]", "O1 and O7": "1 Si at 1.64 to 1.65 Å and 4 Ca at 2.43 to 2.80 Å", "O2": "6 Ca at 2.26 to 2.48 Å", "O3": "6 Ca at 2.33 to 2.52 Å", "O4": "6 Ca at 2.32 to 2.57 Å", "O5, O6 and O12": "1 Si at 1.63 to 1.65 Å and 3 Ca at 2.28 to 2.56 Å", "O8": "1 Si at 1.62 Å and 4 Ca (2 at 2.39 and 2 at 2.93 Å)", "O9": "1 Si at 1.62 Å and 3 Ca (1 at 2.23 and 2 at 2.56 Å)", "O10 and O11": "1 Si at 1.62 to 1.63 Å and 4 Ca (3 at 2.29 to 2.58 and 1 at 2.98 to 3.05 Å)"}, "shortest_distances_of_other_pairs_Å": {"Ca–Si": 3.15, "Ca–Ca": 3.23}, "lowest_mixture_of_other_formulas": [{"formula": "Ca2SiO4", "space_group": "Pnma", "share_of_atoms": 0.778, "formation_energy_eV_per_atom": -3.327, "structure_is_from": "the Materials Project"}, {"formula": "CaO", "space_group": "Fm-3m", "share_of_atoms": 0.222, "formation_energy_eV_per_atom": -3.219, "structure_is_from": "the Materials Project"}], "energy_above_that_mixture_meV_per_atom": 56}, "measured": ["Measured on Ca3SiO5 (alite): density 3.21 g/cm³.", "Measured on Ca3SiO5 (phase not stated): density 3.13 g/cm³.", "Measured on Ca3SiO5 (phase not stated): density 3.15 g/cm³.", "Measured on Ca3SiO5 (phase not stated): formation enthalpy -688.4 kcal/mol (298 K).", "Measured on Ca3SiO5 (phase not stated): formation enthalpy -2881 kJ/mol (298 K).", "Measured: volume 13.36 Å³/atom (diffraction)."], "structure": {"cell": {"a": 12.198, "b": 7.082, "c": 9.198, "beta": 116.02}, "sites": [["Ca", "2a", 0, 0, 0], ["Ca", "2a", 0.146, 0, 0.614], ["Ca", "2a", 0.4157, 0, 0.352], ["Ca", "4b", 0.1794, 0.2476, 0.3079], ["Ca", "4b", 0.2067, 0.2384, 0.9472], ["Ca", "4b", 0.4219, 0.261, 0.6595], ["Si", "2a", 0.4699, 0, -0.0006], ["Si", "2a", 0.6903, 0, 0.6613], ["Si", "2a", 0.8934, 0, 0.2941], ["O", "2a", 0.0223, 0, 0.2754], ["O", "2a", 0.0526, 0, 0.7849], ["O", "2a", 0.2143, 0, 0.1543], ["O", "2a", 0.2956, 0, 0.5224], ["O", "2a", 0.3206, 0, 0.9004], ["O", "2a", 0.5227, 0, 0.1982], ["O", "2a", 0.7483, 0, 0.5312], ["O", "2a", 0.7667, 0, 0.1289], ["O", "2a", 0.7996, 0, 0.8441], ["O", "4b", 0.0202, 0.3113, 0.9476], ["O", "4b", 0.1077, 0.3141, 0.6426], ["O", "4b", 0.3893, 0.3111, 0.3924]], "relaxed_in": "r²SCAN", "before_relaxation": {"source": "a calculated one from the Alexandria database", "space_group": "Cm", "cell": {"a": 12.365, "b": 7.129, "c": 9.352, "beta": 116.1}, "sites": [["Ca", "2a", 0, 0, 0], ["Ca", "2a", 0.1581, 0, 0.6291], ["Ca", "2a", 0.4156, 0, 0.3456], ["Ca", "4b", 0.182, 0.2446, 0.3152], ["Ca", "4b", 0.2083, 0.2407, 0.9529], ["Ca", "4b", 0.428, 0.261, 0.6585], ["Si", "2a", 0.4721, 0, 0.0012], ["Si", "2a", 0.6944, 0, 0.6656], ["Si", "2a", 0.8957, 0, 0.2958], ["O", "2a", 0.0237, 0, 0.2765], ["O", "2a", 0.0561, 0, 0.7882], ["O", "2a", 0.2142, 0, 0.1587], ["O", "2a", 0.2991, 0, 0.5271], ["O", "2a", 0.3229, 0, 0.9108], ["O", "2a", 0.5279, 0, 0.1998], ["O", "2a", 0.7549, 0, 0.5393], ["O", "2a", 0.77, 0, 0.1306], ["O", "2a", 0.7995, 0, 0.8499], ["O", "4b", 0.0197, 0.3115, 0.945], ["O", "4b", 0.1114, 0.3127, 0.6435], ["O", "4b", 0.39, 0.3094, 0.3919]]}}, "notes_on_the_results": {"notes": ["Through its 6 to 8 O, each Ca shares faces with 2 to 6 Ca, edges with 0 to 4 Ca and 0 to 2 Si, and corners with 5 to 10 Ca and 2 to 4 Si. Through their 4 O, Si1 and Si3 each share edges with 2 Ca, and corners with 10 Ca. Through its 4 O, Si2 shares edges with 3 Ca, and corners with 9 Ca.", "Another structure of this formula, one from the Materials Project in space group P-1, lies 40 meV per atom below the crystal. That structure has a formation energy of −3.287 eV per atom and 13.4 Å³ per atom, and is listed with 162 atoms in its primitive cell. On its own mesh of k-points, that structure's gap is 4.3 eV in r²SCAN.", "No moments survive from a start with parallel spins.", "The band gap is direct, at Γ."]}, "run_times": {"relaxation_and_ground_state": ["The learned potential PET-MAD, first guess at the structure, which DFT may not use (27 atoms): 14 s on 4 vCPUs (AMD EPYC).", "r²SCAN single point (27 atoms, 24 k-points, spin-polarised): 37 s on 4 vCPUs (AMD EPYC).", "r²SCAN single point (27 atoms, 108 k-points): 17 s on 16 vCPUs (AMD EPYC).", "r²SCAN relaxation (27 atoms, 24 k-points, 5 steps): 9 s on 16 vCPUs (AMD EPYC).", "r²SCAN single point with band energies (27 atoms, 30 k-points, bands at 61 k-points): 22 s on 16 vCPUs (AMD EPYC).", "r²SCAN single point with band energies (27 atoms, 30 k-points, bands at 5 k-points): 21 s on 4 vCPUs (AMD EPYC).", "Together these used 18 vCPU-minutes."]}}